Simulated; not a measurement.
{"formula": "Cs2Au3Tl", "space_group": "Pmma", "property": "relaxed structure and formation energy", "method": {"name": "r²SCAN", "program": "our DFT code", "known_error": "On alloys and other crystals with few anions or none in our tests, it missed measured formation enthalpies by 0.05 eV per atom and volumes by 1.5% on average. Its competing phases and elements may have used any of our builds. Put on one zero, their energies agreed within 0.13 meV per atom in nine of ten, but about one magnetic run in fifty ended in another state."}, "notes": ["A learned potential took the relaxation's first steps, and DFT finished it. No distortion of lower symmetry was looked for, except any that an order of spins or orbitals brings, so the crystal may be unstable against one.", "The values with spin–orbit coupling rest on a further run, with no atom moved. All the others leave it out. In our tests on six compounds, our DFT code and VASP differed by 0.01 eV per atom on average in the coupling's effect on the formation energy.", "The hull is built from a list of measured and predicted phases of these elements, in the same method. Most of those were relaxed by a learned potential and then loosely by DFT, which in a few left the potential's cell as it was.", "In our tests the cohesive energies of 22 transition metals missed by 0.4 eV per atom on average, and a compound carries its elements' errors in proportion.", "Without spin–orbit coupling, which lowers free atoms of Tl, Pb, Bi and Po, the cohesive energy is too high.", "The states at the Fermi level are averaged over about 0.1 eV.", "A label such as Cs1 counts that element's sites, in the structure's order.", "The formation energy is relative to bcc Cs, fcc Au and hcp Tl.", "Our list of phases has no other structure of this formula, so none was compared."], "values": {"formation_energy_eV_per_atom": -0.337, "energy_above_hull_meV_per_atom": 0, "cohesive_energy_eV_per_atom": 2.62, "band_gap_eV": 0.0, "states_at_fermi_level_per_eV_per_atom": 0.06, "unenhanced_sommerfeld_coefficient_mJ_per_K2_per_mol_of_atoms": 0.15, "density_g_per_cm3": 9.26, "volume_Å3_per_atom": 31.73, "magnetic_order": "none", "formation_energy_with_spin_orbit_eV_per_atom": -0.326, "band_gap_with_spin_orbit_eV": 0.0, "states_at_fermi_level_with_spin_orbit_per_eV_per_atom": 0.06, "dimensions_of_bonding": 3, "is_polar": false, "nearest_neighbours_Å": {"Au–Tl": 2.81, "Au–Au": 2.84, "Cs–Au": 3.6}, "neighbours": {"Cs1": "8 Au (4 at 3.60, 2 at 3.73 and 2 at 4.12 Å), 4 Cs (2 at 3.80 and 2 at 4.12 Å) and 2 Tl at 3.99 Å", "Cs2": "10 Au (4 at 3.66, 2 at 3.79 and 4 at 3.98 Å), 4 Cs (2 at 3.85 and 2 at 4.12 Å) and 3 Tl (2 at 3.96 and 1 at 4.13 Å)", "Au1": "6 Au (4 at 2.84 and 2 at 2.95 Å) and 6 Cs (2 at 3.73 and 4 at 3.98 Å) [icosahedron]", "Au2": "1 Tl at 2.81 Å, 3 Au (2 at 2.84 and 1 at 2.88 Å) and 6 Cs at 3.60 to 4.12 Å [1 more Au at 4.10 Å]", "Tl": "2 Au at 2.81 Å (93° apart), 2 Tl at 3.31 Å and 5 Cs (2 at 3.96, 2 at 3.99 and 1 at 4.13 Å)"}, "lowest_mixture_of_other_formulas": [{"formula": "Cs4Au7Tl2", "space_group": "R-3m", "share_of_atoms": 0.84, "formation_energy_eV_per_atom": -0.322, "structure_is_by_analogy": true}, {"formula": "CsAu", "space_group": "Cmcm", "share_of_atoms": 0.095, "formation_energy_eV_per_atom": -0.366, "structure_is_from": "Alexandria"}, {"formula": "Cs8Tl11", "space_group": "R-3c", "share_of_atoms": 0.065, "formation_energy_eV_per_atom": -0.219, "structure_is_by_analogy": true}], "energy_above_that_mixture_meV_per_atom": -18}, "structure": {"cell": {"a": 5.907, "b": 6.972, "c": 9.245}, "sites": [["Cs", "2e", 0.25, 0, 0.3709], ["Cs", "2f", 0.25, 0.5, 0.1338], ["Au", "2a", 0, 0, 0], ["Au", "4k", 0.25, 0.2063, 0.7888], ["Tl", "2f", 0.25, 0.5, 0.5804]], "relaxed_in": "r²SCAN", "before_relaxation": {"source": "a calculated one, made by putting other elements into a structure from the Materials Project or the Crystallography Open Database and relaxing it with the learned potential PET-OMat", "space_group": "Pmma", "cell": {"a": 5.882, "b": 7.157, "c": 9.489}, "sites": [["Cs", "2e", 0.25, 0, 0.369], ["Cs", "2f", 0.25, 0.5, 0.1323], ["Au", "2a", 0, 0, 0], ["Au", "4k", 0.25, 0.2032, 0.7891], ["Tl", "2f", 0.25, 0.5, 0.5884]]}}, "notes_on_the_results": {"notes": ["The CsAu in the mixture lies 6 meV per atom below a measured form, which is in space group Pm-3m (COD 1517937).", "The relaxed crystal is itself among the listed phases, one built by analogy with a form of Rb₂Au₃Tl.", "No lower state came from starting with parallel spins.", "It has no gap, as the valence and conduction bands overlap, by at least 0.40 eV.", "With spin–orbit coupling it has no gap, as the valence and conduction bands overlap by at least 0.13 eV. Without it there is none, as they overlap by at least 0.40 eV. The two overlaps come from different k-points, so a change in them needn't all be the coupling's."]}, "run_times": {"relaxation_and_ground_state": ["The learned potential PET-MAD, first guess at the structure, which DFT may not use (12 atoms): 15 s on 4 vCPUs (AMD EPYC).", "Our DFT code, r²SCAN single point, 4 runs (12 atoms): from 19 s (90 k-points, light settings) to 44 s (90 k-points, spin-polarised, light settings) on 4 vCPUs (Intel Xeon), summing to 2.2 min.", "Our DFT code, r²SCAN single point (12 atoms, 240 k-points): 8 s on 16 vCPUs (AMD EPYC).", "Our DFT code, r²SCAN relaxation (12 atoms, 96 k-points, 5 steps): 8 s on 16 vCPUs (AMD EPYC).", "Our DFT code, r²SCAN single point with band energies, 4 runs (12 atoms, 120 k-points): from 7 s (bands at 33 k-points) to 21 s (bands at 367 k-points) on 16 vCPUs (AMD EPYC), summing to 48 s.", "Our DFT code, r²SCAN single point with density of states (12 atoms, 64 k-points, 512-point k-mesh for the density of states): 8 s on 16 vCPUs (AMD EPYC).", "Our DFT code, r²SCAN+SOC single point with density of states (12 atoms, 64 k-points, 512-point k-mesh for the density of states): 35 s on 16 vCPUs (AMD EPYC).", "Our DFT code, r²SCAN+SOC single point with band energies (12 atoms, 64 k-points, bands at 15 k-points): 22 s on 16 vCPUs (AMD EPYC).", "Together these used 44 vCPU-minutes."]}}